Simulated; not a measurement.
{"formula": "C17H13FO4S", "space_group": "P-1", "property": "band gap", "method": {"name": "HSE06, without phonons or spin–orbit coupling, but for the values that name the coupling", "program": "dft", "known_error": ""}, "notes": ["Coordinates of k are in the reciprocal axes of the conventional cell."], "values": {"band_gap_eV": 2.87, "gap_type": "indirect", "valence_top_at": "zone-boundary point k = (0.5, −0.5, 0)", "conduction_bottom_at": "Γ", "least_direct_gap_eV": 2.97, "least_direct_gap_at": "zone-boundary point k = (0.5, −0.5, 0)", "band_gap_with_spin_orbit_eV": 2.87}, "structure": {"cell": {"a": 6.966, "b": 9.469, "c": 10.525, "alpha": 92.81, "beta": 96.46, "gamma": 104.61}, "sites": [["C", "2i", 0.0964, 0.3706, 0.3945], ["C", "2i", 0.1689, 0.748, 0.312], ["C", "2i", 0.1946, 0.0958, 0.8586], ["C", "2i", 0.2008, 0.7392, 0.1856], ["C", "2i", 0.2099, 0.0411, 0.7367], ["C", "2i", 0.2349, 0.6609, 0.9876], ["C", "2i", 0.229, 0.8902, 0.3692], ["C", "2i", 0.2437, 0.3592, 0.3013], ["C", "2i", 0.2529, 0.2456, 0.8875], ["C", "2i", 0.2797, 0.1358, 0.6436], ["C", "2i", 0.2894, 0.0765, 0.5158], ["C", "2i", 0.2865, 0.8613, 0.122], ["C", "2i", 0.3155, 0.0144, 0.3084], ["C", "2i", 0.3262, 0.3428, 0.7999], ["C", "2i", 0.3377, 0.2868, 0.6777], ["C", "2i", 0.3475, 0.0015, 0.179], ["C", "2i", 0.3537, 0.1337, 0.4053], ["H", "2i", 0.0394, 0.6104, 0.6564], ["H", "2i", 0.0504, 0.2691, 0.4407], ["H", "2i", 0.1001, 0.6546, 0.3612], ["H", "2i", 0.122, 0.6196, 0.905], ["H", "2i", 0.1608, 0.4598, 0.4689], ["H", "2i", 0.1405, 0.0232, 0.9304], ["H", "2i", 0.1706, 0.9238, 0.714], ["H", "2i", 0.1815, 0.2736, 0.2236], ["H", "2i", 0.3004, 0.4624, 0.2591], ["H", "2i", 0.3675, 0.6199, 0.9822], ["H", "2i", 0.3676, 0.46, 0.8239], ["H", "2i", 0.392, 0.3624, 0.6079], ["H", "2i", 0.4199, 0.094, 0.1299], ["O", "2i", 0.1512, 0.6167, 0.1027], ["O", "2i", 0.2121, 0.9278, 0.4933], ["O", "2i", 0.2924, 0.8172, -0.0031], ["O", "2i", 0.3982, 0.6853, 0.7215], ["S", "2i", 0.4678, 0.3173, 0.3799], ["F", "2i", 0.2364, 0.3, 1.006]], "relaxed_in": "r²SCAN+rVV10", "starting_structure": "a measured one from the Crystallography Open Database"}, "ground_state": {"method": "r²SCAN+rVV10", "program": "dft", "energy_above_hull_meV_per_atom": 278, "band_gap_eV": 2.21, "magnetic_order": "none"}, "notes_on_the_results": {"notes": ["Spin–orbit coupling doesn't change the gap in r²SCAN on this structure, and so is taken not to change HSE06's.", "The remaining notes are on the crystal's structure and ground state.", "Its volume ends 5% smaller than in the measured structure from which it began. The calculation leaves out thermal and zero-point expansion."]}, "run_times": {"this_property": ["HSE06 single point with band energies (72 atoms, 18 k-points, bands at 6 k-points): 70 s on 32 vCPUs (Intel Xeon).", "r²SCAN single point, 2 runs (72 atoms): 22 s (18 k-points) and 52 s (72 k-points) on 16 vCPUs (Intel Xeon).", "r²SCAN single point with band energies, 3 runs (72 atoms, 18 k-points): from 21 s (bands at 30 k-points) to 54 s (bands at 95 k-points) on 16 vCPUs (Intel Xeon), summing to 98 s.", "r²SCAN+SOC single point with band energies (72 atoms, 18 k-points, with a search for the band edges over many further k-points): 31 s on 16 vCPUs (Intel Xeon).", "Together these used 91 vCPU-minutes.", "Of these, the runs added for a study of the band edges with spin–orbit coupling (methods run: r²SCAN, r²SCAN+SOC) used 54 vCPU-minutes.", "A calculation may also rest on runs that weren't added for it."]}}